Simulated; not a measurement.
{"formula": "C19H17Cl2PPd", "space_group": "P-1", "property": "orbital make-up of the electronic states", "method": {"name": "r²SCAN+rVV10, with Löwdin's projections of the states", "program": "our DFT code", "known_error": "In our tests on 61 crystals, our DFT code and VASP agreed within 0.05 eV on a centre and 1 point on a share nine times in ten, but another choice of orbitals often changes a share by 10 to 60% of itself, and typically moves a centre by 0.1 eV, or by 0.3 for an early metal's d and 0.7 for a metal's p."}, "notes": ["Our DFT code projects the states on free atoms' orbitals, made orthogonal by Löwdin's method, and our own script averages over energy, so counts and shares are approximate.", "A shell's centre is the mean energy of the middle 80% of its filled states, over all its element's atoms, and its marks are the means around their 10% and 90% points. Its count includes its share of the bonds, so a formally empty shell has one too.", "Energies are from the valence-band top, and states are counted down to −12 eV, or −17 for C 2p, P 3p and Cl 3p. A shell may have gaps between its marks, so its centre is a mean and needn't be a level. Weight in a distant band can pull a mark far out, and the centre too.", "The shares of the highest filled and the lowest empty state are means over any states that are degenerate with them. Those within 0.3 eV can differ, since a flatter band nearby can outweigh that state.", "The rest of the states lies in shells that aren't named, such as most elements' outer s, or in no orbital, as between the atoms. Most metals' empty p shells aren't projected on, so their neighbours' counts and shares take in part of that weight.", "The remaining notes are on the crystal's structure and ground state.", "In a crystal of molecules, the gap in r²SCAN+rVV10 was typically 35 to 45% narrower than by G₀W₀ in our tests."], "values": {"filled_shells": {"Pd 4d": {"electrons_per_atom": 8.9, "centre_eV": -1.71, "lower_mark_eV": -4.4, "upper_mark_eV": -0.1}, "C 2p": {"electrons_per_atom": 3.1, "centre_eV": null, "lower_mark_eV": null, "upper_mark_eV": -0.9}, "P 3p": {"electrons_per_atom": 2.8, "centre_eV": null, "lower_mark_eV": null, "upper_mark_eV": -1.6}, "H 1s": {"electrons_per_atom": 0.7, "centre_eV": -5.44, "lower_mark_eV": -9.5, "upper_mark_eV": -2.8}, "Cl 3p": {"electrons_per_atom": 5.5, "centre_eV": -2.18, "lower_mark_eV": -4.5, "upper_mark_eV": -0.2}}, "shares_within_0.3_eV_of_the_valence_band_top_percent": {"Pd 4d": 43, "Cl 3p": 35, "C 2p": 16, "P 3p": 2, "the rest": 4}, "shares_within_0.3_eV_of_the_conduction_band_bottom_percent": {"Pd 4d": 35, "Cl 3p": 29, "P 3p": 14, "C 2p": 11, "H 1s": 1, "the rest": 10}, "shares_of_the_highest_filled_state_percent": {"Cl 3p": 49, "Pd 4d": 45, "C 2p": 5, "the rest": 1}, "shares_of_the_lowest_empty_state_percent": {"Pd 4d": 35, "Cl 3p": 25, "P 3p": 14, "C 2p": 13, "H 1s": 1, "the rest": 10}}, "structure": {"cell": {"a": 9.208, "b": 10.127, "c": 10.625, "alpha": 100.09, "beta": 97.29, "gamma": 112.95}, "sites": [["Pd", "2i", 0.1627, 0.1749, 0.0513], ["C", "2i", 0.0266, 0.5897, 0.1533], ["C", "2i", 0.072, 0.4784, 0.1736], ["C", "2i", 0.0935, 0.3347, 0.5583], ["C", "2i", 0.1176, 0.2194, 0.5969], ["C", "2i", 0.1441, 0.7329, 0.1706], ["C", "2i", 0.1435, 0.3777, 0.4482], ["C", "2i", 0.1906, 0.1455, 0.5236], ["C", "2i", 0.2186, 0.3053, 0.3753], ["C", "2i", 0.2356, 0.5098, 0.2126], ["C", "2i", 0.2395, 0.1867, 0.4128], ["C", "2i", 0.3066, 0.7647, 0.2093], ["C", "2i", 0.3094, 0.8979, 0.7219], ["C", "2i", 0.3334, 0.8266, 0.6074], ["C", "2i", 0.3531, 0.6538, 0.2307], ["C", "2i", 0.3442, 0.8616, 0.839], ["C", "2i", 0.3925, 0.7199, 0.6105], ["C", "2i", 0.4038, 0.7551, 0.8421], ["C", "2i", 0.4292, 0.6836, 0.7277], ["C", "2i", 0.4937, 0.5687, 0.7314], ["P", "2i", 0.2849, 0.3574, 0.2308], ["H", "2i", 0.0196, 0.6338, 0.8421], ["H", "2i", 0.0365, 0.3925, 0.6147], ["H", "2i", 0.1, 0.4348, 0.8778], ["H", "2i", 0.1084, 0.8194, 0.153], ["H", "2i", 0.0796, 0.1866, 0.6833], ["H", "2i", 0.1247, 0.4683, 0.4198], ["H", "2i", 0.2061, 0.053, 0.5511], ["H", "2i", 0.2629, 0.9809, 0.7214], ["H", "2i", 0.2916, 0.1256, 0.3543], ["H", "2i", 0.3053, 0.8528, 0.5151], ["H", "2i", 0.324, 0.9163, 0.928], ["H", "2i", 0.3984, 0.876, 0.222], ["H", "2i", 0.4105, 0.6643, 0.5209], ["H", "2i", 0.4309, 0.7267, 0.9333], ["H", "2i", 0.4804, 0.6804, 0.2591], ["H", "2i", 0.4509, 0.4862, 0.6375], ["H", "2i", 0.455, 0.5121, 0.808], ["Cl", "2i", 0.0217, 0.9826, 0.8512], ["Cl", "2i", 0.3269, 0.3211, 0.9395]], "relaxed_in": "r²SCAN+rVV10", "starting_structure": "a measured one from the Crystallography Open Database"}, "ground_state": {"method": "r²SCAN+rVV10", "program": "our DFT code", "energy_above_hull_meV_per_atom": 140, "magnetic_order": "none"}, "notes_on_the_results": {"notes": ["Part of C 2p lies far down, among the s bands, which pull its lower mark down to −11.1 eV, and can pull its centre too, which comes out at −4.85 eV, so neither is given as a value.", "Part of P 3p lies far down, among the s bands, which pull its lower mark down to −11.5 eV, and can pull its centre too, which comes out at −4.93 eV, so neither is given as a value."]}, "run_times": {"this_property": ["Our DFT code, r²SCAN+rVV10 single point with density of states (80 atoms, 3×3×3 k-mesh, 252-point k-mesh for the density of states): 4.0 min on 16 vCPUs (AMD EPYC)."]}}